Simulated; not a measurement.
{"formula": "MgCdCr4O8", "space_group": "F-43m", "property": "electric field gradients and quadrupole couplings", "method": {"name": "r²SCAN+U (U = 1 eV on Cr)", "program": "dft", "known_error": "In our tests on 74 crystals, none a known magnet or with a U, 83 quadrupole couplings lay typically 10% from the measured ones, but small ones can be far off, and in four salts with nearly degenerate d orbitals Fe's Mössbauer splittings were mostly 1.6 to 3 times too large."}, "notes": ["The gradients are for atoms at rest. Vzz is the tensor's principal value of largest size. A coupling is the size of eQVzz/h, for the isotope's tabulated quadrupole moment Q (Stone, IAEA, INDC(NDS)-0833, 2021). A site's number counts its element's sites in the structure's order.", "The gradients are those of the magnetic state, whose order, uneven filling of the orbitals or slight distortion can give a site a gradient or an asymmetry that the structure's symmetry forbids. Where it makes a site's atoms differ, the largest is given. An NQR line leaves out the hyperfine field of that order, which would split it.", "The remaining notes are on the crystal's structure and ground state.", "In our tests on oxides, the gap in r²SCAN with a U missed measured ones by 0.5 eV on average, and was about as often too wide as too narrow.", "r²SCAN+U can choose the wrong magnetic order, or give one to a crystal that really has none."], "caution": "The crystal's structure or ground state is in some doubt; see the notes after the results.", "values": {"sites": {"Mg": {"Vzz_1e21_V_per_m2": 0.168, "asymmetry": 0.0, "isotope": "25Mg", "quadrupole_coupling_size_MHz": 0.807, "highest_NQR_line_MHz": 0.242}, "Cd": {"Vzz_1e21_V_per_m2": 0.5, "asymmetry": 0.0}, "Cr": {"Vzz_1e21_V_per_m2": -1.74, "asymmetry": 0.18, "isotope": "53Cr", "quadrupole_coupling_size_MHz": 6.33, "highest_NQR_line_MHz": 3.18}, "O1": {"Vzz_1e21_V_per_m2": 0.32, "asymmetry": 0.19, "Vzz_axis": "along ⟨111⟩ (towards a neighbouring Cd)", "isotope": "17O", "quadrupole_coupling_size_MHz": 0.198, "highest_NQR_line_MHz": 0.059}, "O2": {"Vzz_1e21_V_per_m2": -0.76, "asymmetry": 0.01, "Vzz_axis": "towards a neighbouring Mg", "isotope": "17O", "quadrupole_coupling_size_MHz": 0.473, "highest_NQR_line_MHz": 0.142}}}, "structure": {"cell": {"a": 8.493}, "sites": [["Mg", "4a", 0, 0, 0], ["Cd", "4c", 0.25, 0.25, 0.25], ["Cr", "16e", 0.6257, 0.6257, 0.6257], ["O", "16e", 0.3935, 0.3935, 0.3935], ["O", "16e", 0.8637, 0.8637, 0.8637]], "relaxed_in": "r²SCAN+U (U = 1 eV on Cr)", "starting_structure": "a calculated one, made by putting other elements into a structure from the Materials Project or the Crystallography Open Database and relaxing it with the learned potential PET-OMat"}, "ground_state": {"method": "r²SCAN+U", "program": "dft", "energy_above_hull_meV_per_atom": 12, "magnetic_order": "antiferromagnetic"}, "notes_on_the_results": {"notes": ["By Löwdin's projections, O1's p orbital along the axis of Vzz holds 1.73 electrons, and the two across it 1.70 each on average; O2's p orbital along the axis of Vzz holds 1.76 electrons, and the two across it 1.72 each on average. These counts move charge from anions to cations, so they compare only between sites with like neighbours, and to about 0.03 electron. In our tests an imbalance of under 0.2 electron followed the gradient poorly.", "The remaining notes are on the crystal's structure and ground state.", "In its magnetic order, a distortion strains the crystal by up to 0.4% and shifts atoms by up to 0.01 Å, which is averaged out in the structure that is given."]}, "run_times": {"this_property": ["r²SCAN+U single point with electric field gradients (28 atoms, 108 k-points, spin-polarised): 49 s on 16 vCPUs (Intel Xeon).", "r²SCAN+U single point (28 atoms, 108 k-points, spin-polarised): 54 s on 16 vCPUs (Intel Xeon).", "Together these used 27 vCPU-minutes."]}}